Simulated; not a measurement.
{"formula": "Nb2RhS6", "space_group": "C2/m", "property": "orbital make-up of the electronic states", "method": {"name": "r²SCAN+rVV10, with Löwdin's projections of the states", "program": "our DFT code", "known_error": "In our tests on 61 crystals, our DFT code and VASP agreed within 0.05 eV on a centre and 1 point on a share nine times in ten, but another choice of orbitals often changes a share by 10 to 60% of itself, and typically moves a centre by 0.1 eV, or by 0.3 for an early metal's d and 0.7 for a metal's p."}, "notes": ["Our DFT code projects the states on free atoms' orbitals, made orthogonal by Löwdin's method, and our own script averages over energy, so counts and shares are approximate.", "A shell's centre is the mean energy of the middle 80% of its filled states, over all its element's atoms, and its marks are the means around their 10% and 90% points. Its count includes its share of the bonds, so a formally empty shell has one too.", "Energies are from the Fermi level, and states are counted down to −12 eV, or −17 for Nb 4d and S 3p. A shell may have gaps between its marks, so its centre is a mean and needn't be a level. Weight in a distant band can pull a mark far out, and the centre too.", "Densities of states are of both spins, and are converged to about 5%, except beside narrow peaks and in dips. Those at the Fermi level are averaged over about 0.1 eV, so beside a steep edge they take in its tail.", "The rest of the states lies in shells that aren't named, such as most elements' outer s, or in no orbital, as between the atoms. Most metals' empty p shells aren't projected on, so their neighbours' counts and shares take in part of that weight."], "structure": {"cell": {"a": 12.012, "b": 3.215, "c": 9.984, "beta": 116.4}, "sites": [["Rh", "2a", 0, 0, 0], ["Nb", "4i", 0.3168, 0, 0.7091], ["S", "4i", 0.0092, 0, 0.2364], ["S", "4i", 0.2148, 0, 0.1233], ["S", "4i", 0.3399, 0, 0.4605]], "relaxed_in": "r²SCAN+rVV10", "starting_structure": "a calculated one from the Alexandria database"}, "values": {"filled_shells": {"Rh 4d": {"electrons_per_atom": 7.9, "centre_eV": -2.26, "lower_mark_eV": -4.9, "upper_mark_eV": -0.5}, "Nb 4d": {"electrons_per_atom": 3.9, "centre_eV": null, "lower_mark_eV": null, "upper_mark_eV": -0.9}, "S 3p": {"electrons_per_atom": 4.3, "centre_eV": -3.02, "lower_mark_eV": -5.3, "upper_mark_eV": -0.8}}, "states_at_the_fermi_level_per_eV_per_atom": 0.22, "mean_states_per_eV_per_atom_in_ranges_from_the_fermi_level": {"−1.5 to 0 eV": 0.81, "−0.3 to 0 eV": 0.34, "0 to 0.3 eV": 0.21, "0 to 1.5 eV": 0.2}, "shares_at_the_fermi_level_percent": {"S 3p": 47, "Rh 4d": 29, "Nb 4d": 19, "the rest": 5}, "states_at_the_fermi_level_per_eV_per_atom_of_its_element": {"Rh 4d": 0.56, "Nb 4d": 0.18, "S 3p": 0.15}}, "ground_state": {"method": "r²SCAN+rVV10", "program": "our DFT code", "energy_above_hull_meV_per_atom": 57, "magnetic_order": "none"}, "notes_on_the_results": {"notes": ["Part of Nb 4d lies far down, among the s bands, which pull its lower mark down to −10.1 eV, and can pull its centre too, which comes out at −3.57 eV, so neither is given as a value.", "Within 1.5 eV of the Fermi level the density of states, per eV and atom and averaged over about 0.1 eV, is highest (1.25) at −0.70 eV. Within 1.5 eV of the Fermi level it is lowest (0.097) at +0.60 eV."]}, "run_times": {"this_property": ["Our DFT code, r²SCAN+rVV10 single point with density of states (9 atoms, 12×12×12 k-mesh, 22×22×22 k-mesh for the density of states): 2.1 min on 16 vCPUs (AMD EPYC)."]}}